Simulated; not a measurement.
{"formula": "VSb2F8", "space_group": "C2/c", "property": "refractive index and optical absorption", "method": {"name": "r²SCAN+U by independent particles, moved to HSE06's gap, without excitons, local fields, phonons or spin–orbit coupling", "program": "dft", "known_error": "We have no test on magnets, and in our tests on 54 other crystals with direct gaps over 1.2 eV, it missed the refractive index measured below the gap by 3% on average."}, "notes": ["In a magnet one shift for all transitions is crude, and those within an ion's own shell, which colour many such crystals, are missing. If p, d or f levels of Sb form a band edge, spin–orbit coupling mixes them, which can brighten a weak or forbidden transition, though not one that parity forbids.", "The onsets share the error of HSE06's gap. In our tests on 44 magnetic insulators of 3d metals, HSE06 missed the measured gap, mostly an edge of absorption, by 0.7 eV on average, and was usually too wide.", "Coordinates of k are in the reciprocal axes of the conventional cell.", "The remaining notes are on the crystal's structure and ground state.", "In our tests on five chlorides and bromides, the gap in r²SCAN with a U was up to 1.5 eV too narrow. We have tested no fluoride, whose gap may be several eV too narrow.", "r²SCAN+U can choose the wrong magnetic order, or give one to a crystal that really has none."], "caution": "The crystal's structure or ground state is in some doubt; see the notes after the results.", "structure": {"cell": {"a": 11.784, "b": 8.091, "c": 10.721, "beta": 129.26}, "sites": [["V", "4e", 0, 0.0818, 0.25], ["Sb", "8f", 0.1669, 0.2112, 0.646], ["F", "8f", 0.0164, 0.0947, 0.9002], ["F", "8f", 0.0192, 0.2536, 0.4113], ["F", "8f", 0.1071, 0.393, 0.7032], ["F", "8f", 0.2238, 0.1007, 0.3803]], "relaxed_in": "r²SCAN+U (U = 1 eV on V)", "starting_structure": "a calculated one from the Alexandria database"}, "values": {"refractive_index_at_long_wavelengths": 1.55, "electronic_permittivity": 2.41, "refractive_index_at_589_nm": 1.58, "refractive_index_at_589_nm_by_polarisation": {"at 55° from a": 1.57, "along b": 1.57, "at 16° from c": 1.6}, "birefringence_at_long_wavelengths": 0.028, "birefringence_at_589_nm": 0.03, "abbe_number": 30, "onset_of_direct_absorption_at_1_per_μm_eV": 3.13, "onset_above_band_gap_eV": 0.37, "onset_of_direct_absorption_at_10_per_μm_eV": 6.48, "direct_absorption_at_589_nm_per_μm": 0, "efficiency_of_an_ideal_solar_cell_0.5_μm_thick_by_direct_absorption_percent": 2.5}, "ground_state": {"method": "r²SCAN+U", "program": "dft", "energy_above_hull_meV_per_atom": 107, "magnetic_order": "ferromagnetic", "kind_of_order_is_decided_in_this_method": false}, "notes_on_the_results": {"notes": ["Every transition is moved up by 0.93 eV, which makes the least direct gap 2.82 eV, as in HSE06. The band gap in HSE06 is 2.77 eV, and without phonons nothing is absorbed between the two.", "The transition across r²SCAN+U's least direct gap, at the zone-boundary point k = (1, 0, −1), is forbidden or nearly so: its Kane energy 2|p|²/m is under 0.01 eV. No transition at that point up to 3.0 eV higher has a mean Kane energy of 1 eV.", "Direct absorption that is under 1 per μm, but can still matter in a thick piece, begins at the least direct gap of 2.82 eV.", "The polarisations' onsets lie close together: their spread, from where one reaches 1 per μm to where all do, is 0.04 eV.", "Up to 10 eV, the mean ε₂, smoothed by 0.1 eV, has peaks of 0.13 at 3.3 eV, 3.1 at 6.8 eV and 2.9 at 7.9 eV.", "Sunlight (AM1.5G) offers 3.4 mA/cm² above the band gap of 2.77 eV, of which a film 500 nm thick on a mirror, with no reflection at its front, absorbs 1.1 by direct transitions. With only the radiative loss of a perfect absorber with that gap, a film's efficiency would be 2.5%.", "The remaining notes are on the crystal's structure and ground state.", "The crystal's relaxation moved far from the starting structure.", "The magnetic order is undecided, since the lowest states are too close to rank with confidence."]}, "run_times": {"this_property": ["HSE06 single point with band energies (22 atoms, 18 k-points, bands at 4 k-points, spin-polarised): 45 s on 16 vCPUs (AMD EPYC).", "r²SCAN+U single point with independent-particle optics (22 atoms, 120 k-points, 60-point k-mesh for the optics, 191 bands, k·p interpolation between the k-points, spin-polarised): 67 s on 16 vCPUs (AMD EPYC).", "r²SCAN+U single point with independent-particle optics (22 atoms, 120 k-points, 1 k-point for the optics, 44 empty bands, spin-polarised): 57 s on 16 vCPUs (AMD EPYC).", "Together these used 45 vCPU-minutes."]}}